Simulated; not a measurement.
{"formula": "Ni14PtAu", "space_group": "Amm2", "property": "electric field gradients and quadrupole couplings", "method": {"name": "r²SCAN", "program": "our DFT code", "known_error": "These runs use our DFT code's usual PAW data, as the ground state did."}, "notes": ["The gradients are for atoms at rest. Vzz is the tensor's principal value of largest size. A coupling is the size of eQVzz/h, for the isotope's tabulated quadrupole moment Q (Stone, IAEA, INDC(NDS)-0833, 2021). A site's number counts its element's sites in the structure's order.", "Spin–orbit coupling is left out, which can move the gradients at and beside Pt and Au. In our tests it moved some heavy elements' by next to nothing, and Bi's in Bi₂Se₃ by over half.", "We haven't compared a gradient at Pt with measurement, so the known error doesn't cover it.", "The gradients are those of the magnetic state, whose order, uneven filling of the orbitals or slight distortion can give a site a gradient or an asymmetry that the structure's symmetry forbids. Where it makes a site's atoms differ, the largest is given. An NQR line leaves out the hyperfine field of that order, which would split it.", "The remaining notes are on the crystal's structure and ground state.", "r²SCAN can give a metal moments that are too large, or that the real one lacks, and can choose the wrong order."], "caution": "Some of these results are doubtful; see the notes after them.", "values": {"sites": {"Ni1": {"Vzz_1e21_V_per_m2": -0.66, "asymmetry": 0.64, "isotope": "61Ni", "quadrupole_coupling_size_MHz": 2.59, "highest_NQR_line_MHz": 1.38}, "Ni2": {"Vzz_1e21_V_per_m2": -0.74, "asymmetry": 0.39, "isotope": "61Ni", "quadrupole_coupling_size_MHz": 2.91, "highest_NQR_line_MHz": 1.49}, "Ni3": {"Vzz_1e21_V_per_m2": -2.28, "asymmetry": 0.05, "isotope": "61Ni", "quadrupole_coupling_size_MHz": 8.92, "highest_NQR_line_MHz": 4.46}, "Ni4": {"Vzz_1e21_V_per_m2": -1.3, "asymmetry": 0.78, "isotope": "61Ni", "quadrupole_coupling_size_MHz": 5.09, "highest_NQR_line_MHz": 2.79}, "Ni5": {"Vzz_1e21_V_per_m2": 0.61, "asymmetry": 0.56, "isotope": "61Ni", "quadrupole_coupling_size_MHz": 2.38, "highest_NQR_line_MHz": 1.25}, "Ni6": {"Vzz_1e21_V_per_m2": 2.76, "asymmetry": 0.72, "isotope": "61Ni", "quadrupole_coupling_size_MHz": 10.8, "highest_NQR_line_MHz": 5.86}, "Ni7": {"Vzz_1e21_V_per_m2": -2.1, "asymmetry": 0.73, "isotope": "61Ni", "quadrupole_coupling_size_MHz": 8.22, "highest_NQR_line_MHz": 4.46}, "Pt": {"Vzz_1e21_V_per_m2": -5.87, "asymmetry": 0.06}, "Au": {"Vzz_1e21_V_per_m2": -12.4, "asymmetry": 0.43, "Vzz_axis": "along b (towards a neighbouring Pt)", "isotope": "197Au", "quadrupole_coupling_size_MHz": 163, "highest_NQR_line_MHz": 84.2}}}, "structure": {"cell": {"a": 8.228, "b": 5.132, "c": 8.696}, "sites": [["Ni", "2a", 0, 0, 0], ["Ni", "2a", 0, 0, 0.5005], ["Ni", "4c", 0.24, 0, 0.1653], ["Ni", "4c", 0.2435, 0, 0.6663], ["Ni", "4d", 0, 0.2488, 0.7493], ["Ni", "4e", 0.5, 0.2497, 0.587], ["Ni", "8f", 0.2375, 0.2483, 0.9208], ["Pt", "2b", 0.5, 0, 0.8379], ["Au", "2b", 0.5, 0, 0.3373]], "relaxed_in": "r²SCAN", "starting_structure": "a calculated one from the Alexandria database"}, "ground_state": {"method": "r²SCAN", "program": "our DFT code", "energy_above_hull_meV_per_atom": 79, "magnetic_order": "ferromagnetic"}, "notes_on_the_results": {"notes": ["At Au, a coarser mesh of k-points changes the gradient by 5%.", "By Löwdin's projections in our DFT code, Au's d orbitals hold 9.60 electrons, and dxy + dx²−y² − (dxz + dyz)/2 − dz² is +0.04, with z along the axis of Vzz. These counts move charge from anions to cations, so they compare only between sites with like neighbours, and to about 0.03 electron. A positive imbalance makes Vzz more positive, but uneven p orbitals, which aren't counted, often outweigh it.", "The gradient at Pt is what is left of large parts that cancel.", "The gradient at Au is less sure than the known error says. Those of linear gold(I) were 11 to 38% too small, and those of square-planar gold(III) up to 1.9 mm/s off, most of all where the measured one is near zero.", "The gradient at Ni1, Ni2, Ni3, Ni4, Ni5, Ni6 and Ni7 is less sure than the known error says. In our repeats of gradients over 0.3 × 10²¹ V/m² that passed our other checks, our DFT code's and VASP's sizes differed by over a quarter at 17 of 48 sites of Ni, against 4% of the sites of most other elements.", "At Ni1, Ni2, Ni3, Ni4, Ni5, Ni6, Ni7 and Pt, a coarser mesh of k-points may change the gradient by up to a quarter, or by 0.04 × 10²¹ V/m² where it is small."]}, "run_times": {"this_property": ["Our DFT code, r²SCAN single point with electric field gradients (16 atoms, 1,024 k-points, spin-polarised): 8.3 min on 16 vCPUs (Intel Xeon).", "Our DFT code, r²SCAN single point with electric field gradients on a coarser k-mesh as a check (16 atoms, 500 k-points, spin-polarised): 3.8 min on 16 vCPUs (Intel Xeon).", "Our DFT code, r²SCAN single point (16 atoms, 1,200 k-points, spin-polarised): 16 min on 16 vCPUs (Intel Xeon).", "Together these used 7.4 vCPU-hours."]}}